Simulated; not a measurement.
{"material": "amorphous In₇₇Hf₂₃ oxide", "family": "amorphous oxide semiconductors", "design": {"base": "In", "second": "Hf", "second_percent": 23, "third": null, "third_percent": 0, "fourth": null, "fourth_percent": 0}, "nominal_atomic_percent": {"Hf": 8.8, "In": 29.45, "O": 61.76}, "method": "One cell of this glass, which learned potentials quenched from the melt and DFT then relaxed. One cell's values scatter about the glass's. Springs kept the hot anions from pairing. So fast a quench leaves more disorder than a real glass has, and the composition may really crystallise or unmix. VASP then calculated the cells in r²SCAN+rVV10 at one k-point, without spin. A cell counts as relaxed if no force is over 0.15 eV/Å. A learned potential proposes how the ions follow a strain or a field, and directions in which it slides are pinned. That can leave one cell's modulus a fifth too high. The moduli are Voigt's averages, an upper bound. Neighbours are counted within 1.32 times the cation's usual distance to its three nearest anions, and their means are over the cations. The mean bond length averages each kind of bond's median. The formation energy is from the elements' crystals and molecules, whose runs had their own cutoff and k-meshes, with no correction. The electrons' responses are plain r²SCAN's. ε∞ is from our DFT code, by perturbation theory on a 3×3×3 mesh, with the cells as VASP had relaxed them. The ions' part of κ is VASP's, with Born charges from a finite field at one k-point. The spectrum is VASP's, of independent electrons on a 3×3×3 mesh, with the empty bands raised by HSE06's shift. Tauc's line is fitted where α is 30,000 to 200,000 per cm, and no gap is given where it ends well below the cells' lowest transitions. The index is at 633 nm, from our DFT code's ε∞, with that spectrum's dispersion.", "check_against_measurements": {"summary": "Against measurements on dense films and bulk glasses of oxides and oxynitrides, this method's mean error, and its root-mean-square error in a change, were: density 1% low and 5% (45 cases); Young's modulus 18% low and 21% (29 cases); index 1% high and 3% (34 cases); dielectric constant κ 3% low and 37% (76 cases); Tauc gap 13% low and 23% (31 cases, and 1 with no value). Over amorphous materials of all sorts, they were 1% high and 2% for 50 bond lengths, and 1% high and 13% for 53 coordination numbers. No formation energy or thermal conductivity was compared. Those cases had ε∞ from VASP's finite field at one k-point, so the index and κ with our DFT code's ε∞ haven't been compared with measurements.", "properties": {"density": {"bar": "met", "least_change_taken_as_resolved": "12%"}, "Young's modulus": {"bar": "missed, with an error in a change of 21% (23% among films), against a bar of 11% and 64% for predicting no change", "least_change_taken_as_resolved": "26%"}, "refractive index": {"bar": "missed, with an error in a change of 4.1% among films, against a bar of 3.5% and 19% for predicting no change", "least_change_taken_as_resolved": "7%"}, "dielectric constant κ": {"bar": "missed, with an error in a change of 37% (45% among films), against a bar of 15% and 90% for predicting no change", "least_change_taken_as_resolved": "57%"}, "mean bond length": {"bar": "missed, with an error in a change of 2.7% among films, against a bar of 2% and 22% for predicting no change", "least_change_taken_as_resolved": "4%"}, "mean coordination number": {"bar": "missed, with an error in a change of 13% (15% among films), against a bar of 10% and 69% for predicting no change", "least_change_taken_as_resolved": "17%"}}}, "atoms_in_the_cell": {"Hf": 9, "In": 30, "O": 63}, "density_g_per_cm3": 7.387, "youngs_modulus_gpa": 112.565, "mean_coordination": 5.821, "mean_bond_length_angstrom": 2.149, "formation_energy_ev_per_atom": -2.278, "static_dielectric_constant": 15.629, "refractive_index": 2.122, "bulk_modulus_gpa": 100.534, "shear_modulus_gpa": 42.853, "electronic_dielectric_constant": 4.307, "hse06_gap_between_levels_at_gamma_ev": 2.729, "failures": [], "structure_from_the_learned_potential": {"cubic_cell_side_angstrom": 11.088, "positions_angstrom": {"Hf": [[3.05, 2.699, 8.605], [6.918, 10.637, 7.219], [8.638, 5.199, 2.748], [2.87, 10.582, 9.626], [2.317, 7.527, 0.216], [5.002, 4.866, 10.356], [3.645, 0.009, 6.551], [5.686, 2.616, 2.29], [3.1, 4.893, 2.141]], "In": [[0.499, 2.377, 6.051], [1.498, 8.173, 7.898], [0.933, 5.62, 5.233], [4.321, 10.305, 1.809], [10.605, 3.235, 10.766], [10.547, 6.548, 11.057], [4.186, 5.994, 7.395], [5.363, 7.403, 1.883], [6.571, 10.682, 4.038], [1.037, 4.983, 8.475], [8.748, 1.857, 8.33], [8.973, 8.468, 8.094], [5.334, 8.558, 9.559], [5.691, 5.568, 4.516], [3.507, 3.127, 5.227], [8.549, 1.293, 1.136], [9.623, 10.292, 4.657], [0.103, 7.448, 2.814], [5.557, 1.157, 10.219], [8.946, 5.13, 6.24], [3.381, 8.047, 4.718], [8.025, 5.572, 9.267], [2.468, 1.626, 1.068], [8.131, 2.346, 4.419], [11.084, 10.828, 7.701], [0.253, 2.979, 2.752], [8.211, 8.591, 0.661], [6.175, 2.903, 7.29], [1.619, 10.72, 4.228], [0.119, 10.537, 1.295]], "O": [[6.119, 9.387, 2.534], [3.47, 9.918, 3.817], [10.715, 1.809, 7.82], [2.532, 9.384, 6.348], [2.09, 6.369, 7.002], [11.009, 9.558, 3.293], [7.754, 3.264, 2.426], [3.2, 8.439, 9.584], [1.201, 0.956, 2.721], [1.01, 9.798, 9.17], [1.787, 3.493, 1.389], [1.44, 7.408, 4.389], [2.101, 3.492, 6.854], [1.489, 6.169, 1.626], [7.963, 3.896, 7.816], [2.472, 1.291, 5.277], [10.057, 5.938, 4.106], [9.003, 7.589, 10.025], [4.168, 1.234, 2.158], [4.531, 3.891, 3.545], [2.029, 10.755, 0.445], [6.107, 1.656, 4.014], [3.54, 8.47, 1.421], [1.275, 3.205, 9.604], [2.273, 0.717, 8.035], [0.495, 8.377, 0.844], [6.837, 6.192, 2.829], [8.305, 6.606, 7.461], [7.714, 4.538, 4.716], [6.899, 4.961, 10.824], [10.885, 4.694, 6.71], [7.883, 9.774, 5.511], [4.334, 1.981, 6.982], [6.923, 9.023, 8.346], [8.962, 10.67, 7.968], [5.06, 4.417, 6.219], [6.38, 7.905, 0.174], [5.43, 6.444, 8.994], [6.514, 1.324, 0.922], [9.18, 10.354, 0.756], [3.415, 1.479, 10.242], [10.613, 1.666, 1.113], [4.524, 3.764, 0.997], [7.683, 1.593, 6.338], [8.527, 0.493, 3.355], [10.73, 8.708, 7.02], [3.823, 6.087, 0.482], [8.82, 2.26, 10.33], [10.228, 2.875, 4.509], [4.782, 10.355, 10.797], [9.294, 7.023, 1.7], [3.3, 4.756, 8.924], [5.448, 10.62, 5.811], [10.108, 5.001, 9.706], [4.542, 10.455, 8.268], [1.11, 6.759, 9.679], [10.13, 4.415, 1.546], [1.882, 4.203, 3.998], [4.066, 6.462, 3.278], [0.066, 0.202, 5.598], [6.746, 1.073, 8.579], [5.151, 3.107, 9.264], [4.895, 7.131, 5.784]]}}, "structure_relaxed_by_dft": {"cubic_cell_side_angstrom": 11.085, "positions_angstrom": {"Hf": [[3.053, 2.698, 8.587], [6.932, 10.627, 7.21], [8.626, 5.202, 2.751], [2.88, 10.576, 9.621], [2.305, 7.545, 0.209], [4.997, 4.868, 10.352], [3.643, 0.003, 6.538], [5.683, 2.629, 2.285], [3.085, 4.909, 2.132]], "In": [[0.486, 2.382, 6.057], [1.5, 8.165, 7.916], [0.937, 5.61, 5.236], [4.284, 10.312, 1.805], [10.601, 3.194, 10.73], [10.566, 6.443, 0.034], [4.176, 5.998, 7.393], [5.375, 7.419, 1.895], [6.554, 10.703, 4.034], [1.028, 4.981, 8.476], [8.739, 1.856, 8.323], [8.99, 8.459, 8.13], [5.344, 8.549, 9.566], [5.684, 5.567, 4.52], [3.512, 3.114, 5.208], [8.546, 1.271, 1.133], [9.609, 10.313, 4.658], [0.096, 7.467, 2.828], [5.568, 1.152, 10.215], [8.951, 5.148, 6.218], [3.376, 8.052, 4.715], [8.039, 5.555, 9.263], [2.478, 1.649, 1.05], [8.124, 2.354, 4.421], [0.005, 10.831, 7.712], [0.255, 2.985, 2.742], [8.238, 8.562, 0.643], [6.176, 2.907, 7.277], [1.597, 10.736, 4.221], [0.134, 10.528, 1.277]], "O": [[6.089, 9.396, 2.544], [3.445, 9.924, 3.816], [10.713, 1.82, 7.838], [2.53, 9.373, 6.359], [2.082, 6.363, 6.998], [10.992, 9.577, 3.293], [7.756, 3.271, 2.418], [3.197, 8.428, 9.577], [1.217, 0.983, 2.713], [1.016, 9.806, 9.199], [1.779, 3.511, 1.372], [1.435, 7.401, 4.39], [2.107, 3.487, 6.838], [1.453, 6.173, 1.613], [7.966, 3.897, 7.795], [2.478, 1.282, 5.276], [10.039, 5.917, 4.132], [9.042, 7.532, 10.045], [4.169, 1.252, 2.152], [4.523, 3.905, 3.531], [2.074, 10.738, 0.472], [6.084, 1.685, 4.028], [3.548, 8.457, 1.422], [1.291, 3.194, 9.598], [2.261, 0.719, 8.027], [0.498, 8.389, 0.856], [6.83, 6.186, 2.829], [8.329, 6.609, 7.467], [7.699, 4.536, 4.713], [6.9, 4.968, 10.827], [10.883, 4.672, 6.708], [7.876, 9.762, 5.5], [4.341, 1.971, 6.976], [6.942, 9.024, 8.366], [8.97, 10.668, 7.969], [5.044, 4.415, 6.216], [6.391, 7.898, 0.178], [5.429, 6.444, 8.99], [6.509, 1.318, 0.932], [9.187, 10.343, 0.732], [3.423, 1.477, 10.223], [10.614, 1.655, 1.098], [4.514, 3.768, 0.993], [7.693, 1.566, 6.326], [8.511, 0.503, 3.343], [10.739, 8.701, 7.047], [3.787, 6.082, 0.469], [8.79, 2.253, 10.327], [10.223, 2.874, 4.496], [4.782, 10.346, 10.793], [9.288, 7.022, 1.734], [3.301, 4.757, 8.92], [5.448, 10.614, 5.807], [10.123, 4.959, 9.678], [4.531, 10.454, 8.267], [1.104, 6.746, 9.692], [10.123, 4.448, 1.505], [1.881, 4.208, 3.979], [4.051, 6.466, 3.277], [0.056, 0.215, 5.607], [6.739, 1.069, 8.562], [5.153, 3.112, 9.258], [4.891, 7.134, 5.786]]}}, "run_times": ["r²SCAN response to a field in our DFT code, 4 runs (102 atoms): 33 to 44 s each on one H100."]}